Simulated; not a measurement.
{"formula": "SrCuMgF6", "space_group": "P-31c", "property": "effective masses", "method": {"name": "r²SCAN without spin–orbit coupling or phonons, as the bare bands' conductivity masses, averaged over each edge's carriers at 300 K", "program": "The DFT code and BoltzTraP2 26.3.1", "known_error": "We have no test on magnets or on bands as narrow as its electrons' and holes', whose masses depend strongly on the functional, and whose real carriers often hop as small polarons."}, "notes": ["A carrier's mass is the harmonic mean over directions.", "The distance to the next band is the least at one k-point, among the states within 0.1 eV of the edge.", "The masses are averaged over magnetic domains.", "A density-of-states mass is that of one band with both spins which would hold as many carriers.", "The moments are held in their order, which a real crystal may have lost at 300 K. Another order, even of nearly the same energy, can halve or double a heavy mass.", "Values are capped at 50 mₑ. A heavier mass is only rough, and the interpolation's noise can make it far too light.", "The remaining notes are on the crystal's structure and ground state.", "r²SCAN can choose the wrong magnetic order, or give one to a crystal that really has none."], "caution": "Some of these results are doubtful; see the notes after them.", "structure": {"cell": {"a": 5.253, "c": 10.435}, "sites": [["Sr", "2b", 0, 0, 0], ["Cu", "2c", "1/3", "2/3", 0.25], ["Mg", "2d", "2/3", "1/3", 0.25], ["F", "12i", 0.0055, 0.3685, 0.6442]], "relaxed_in": "r²SCAN", "starting_structure": "a calculated one from the Alexandria database"}, "values": {"electron_mass_mₑ": 45, "electron_masses_by_direction_mₑ": {"in the ab plane": 37, "along c": "over 50"}, "electron_density_of_states_mass_mₑ": 16, "effective_density_of_conduction_states_at_300_K_per_cm3": 1.6e+21, "conduction_bottom_at": "M", "distance_to_the_next_conduction_band_of_its_spin_eV": 0.0, "distance_to_the_conduction_bottom_of_the_other_spin_eV": 3.31, "hole_mass_mₑ": 43, "hole_masses_by_direction_mₑ": {"in the ab plane": 36, "along c": "over 50"}, "hole_density_of_states_mass_mₑ": 12, "effective_density_of_valence_states_at_300_K_per_cm3": 1e+21, "valence_top_at": "Γ", "distance_to_the_next_valence_band_of_its_spin_eV": 0.0, "distance_to_the_valence_top_of_the_other_spin_eV": 0.71}, "ground_state": {"method": "r²SCAN", "program": "dft", "energy_above_hull_meV_per_atom": 49, "magnetic_order": "ferromagnetic", "kind_of_order_is_decided_in_this_method": false}, "notes_on_the_results": {"notes": ["Electrons, whose edge lies at M: 37.4 mₑ in the ab plane and 78 along c, with a harmonic mean of 45.2. Their density-of-states mass, that of one band with both spins which would hold as many carriers as all their valleys do, is 16.2 mₑ. At the edge's own wavevector, the next band of its spin lies 0.05 eV higher. Among the states within 0.1 eV of the edge, that vertical distance falls to zero. The other spin's edge lies about 3.31 eV higher.", "Holes, whose edge lies at Γ: 36.4 mₑ in the ab plane and 70 along c, with a harmonic mean of 43.3. Their density-of-states mass, that of one band with both spins which would hold as many carriers as all their valleys do, is 12.0 mₑ. At the edge's own wavevector, the next band of its spin lies 0.06 eV lower. Among the states within 0.1 eV of the edge, that vertical distance falls to zero. The other spin's edge lies about 0.71 eV lower.", "The gap of these bands, 1.12 eV, is well under HSE06's, 4.43, but HSE06 can overstate the gaps of such compounds, so either may be the nearer.", "The remaining notes are on the crystal's structure and ground state.", "The magnetic order is undecided, since the lowest states are too close to rank with confidence.", "The gap depends on the order: in r²SCAN and on the same k-points, another state, with opposed spins and no net moment, has a gap that is 0.05 eV wider.", "A distortion to a lower symmetry strains the crystal by up to 2.4% and shifts atoms by up to 0.09 Å, which is averaged out in the structure that is given.", "Without a U, the gap in r²SCAN of a compound with moments on an open d shell can be several times too narrow."]}, "run_times": {"this_property": ["r²SCAN single point with band energies, 4 runs (18 atoms, 144 k-points, spin-polarised): from 17 s (bands at 70 k-points) to 72 s (bands at 320 k-points) on 16 vCPUs (AMD EPYC), summing to 2.8 min.", "BoltzTraP2, band interpolation and Boltzmann transport (18 atoms, 4 bands, 75 irreducible k-points): 2 s on 4 vCPUs (AMD EPYC).", "Together these used 44 vCPU-minutes."]}}